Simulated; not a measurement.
{"formula": "Ac2MgSnO6", "space_group": "P2_1/c", "property": "Mössbauer parameters", "of": {"nucleus": "119Sn"}, "method": {"name": "r²SCAN", "program": "dft", "known_error": "In our tests its isomer shifts missed 27 measured ones by 0.12 mm/s on average, and its splittings were typically a quarter off, and too large for tin(II)."}, "notes": ["The parameters are for atoms at rest. Velocities are for the γ ray of 23.87 keV. The splitting has the sign of eQVzz, for the excited level's tabulated quadrupole moment Q of −132 mb (Stone, IAEA, INDC(NDS)-0833, 2021).", "The isomer shift is against CaSnO₃ or SnO₂, from the density at the nucleus by a straight line that is fitted to the measured shifts of 27 sites. How well it ranks similar crystals hasn't been tested.", "Spin–orbit coupling is left out, which can move the gradients at and beside Sn. In our tests it moved some heavy elements' by next to nothing, and Bi's in Bi₂Se₃ by over half.", "Where the asymmetry is near 1, the signs and Vzz's axis say little.", "The remaining notes are on the crystal's structure and ground state.", "The gap in r²SCAN is typically 20 to 30% too narrow, by our tests."], "values": {"sites": {"Sn": {"isomer_shift_mm_per_s": 0.12, "quadrupole_splitting_mm_per_s": -0.08, "Vzz_1e21_V_per_m2": 0.86, "asymmetry": 0.95, "Vzz_axis": "at 52° to its shortest bond (to O)"}}}, "structure": {"cell": {"a": 5.771, "b": 5.756, "c": 9.972, "beta": 125.32}, "sites": [["Mg", "2a", 0, 0, 0], ["Ac", "4e", 0.2439, 0.0218, 0.7497], ["Sn", "2d", 0.5, 0, 0.5], ["O", "4e", 0.1885, 0.2235, 0.4621], ["O", "4e", 0.2389, 0.7254, 0.4617], ["O", "4e", 0.3221, 0.0123, 0.2516]], "relaxed_in": "r²SCAN", "starting_structure": "a calculated one from the Alexandria database"}, "ground_state": {"method": "r²SCAN", "program": "dft", "energy_above_hull_meV_per_atom": 0, "magnetic_order": "none"}, "notes_on_the_results": {"notes": ["By Löwdin's projections, Sn's valence shell holds 0.74 s and 1.52 p electrons, of which the p orbital along the axis of Vzz holds 0.50 electrons, and the two across it 0.51 each on average. These counts move charge from anions to cations, so they compare only between sites with like neighbours, and to about 0.03 electron. In our tests an imbalance of under 0.2 electron followed the gradient poorly. In a few test crystals an s electron was worth about +3.6 mm/s of shift, and a p electron −0.4."]}, "run_times": {"this_property": ["r²SCAN single point with electric field gradients (20 atoms, 150 k-points): 8 s on 16 vCPUs (AMD EPYC).", "r²SCAN single point (20 atoms, 150 k-points): 29 s on 16 vCPUs (Intel Xeon).", "Together these used 9.9 vCPU-minutes."]}}